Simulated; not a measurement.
{"formula": "MnIr", "space_group": "P4/mmm", "property": "vacancy", "of": {"defect": "Mn vacancy", "charge": 0}, "method": {"name": "r²SCAN supercell, relaxed in a fixed cell", "program": "dft", "known_error": "In 25 pure metals the vacancy's energy was 0.3 eV from the measured one on average and up to 1.1 eV off; no alloy or metallic compound was checked, and of magnetic compounds only two oxides, whose O vacancies were 0.3 and 0.9 eV too high."}, "notes": ["It is in an antiferromagnetic supercell of 64 atoms that repeats every 10.6 Å.", "In the compound the chemical potential of Mn is at most its element's, and wherever it is lower, the vacancy costs less by as much.", "The values leave out spin–orbit coupling.", "The remaining notes are on the crystal's structure and ground state.", "r²SCAN can give a metal moments that are too large, or that the real one lacks, and can choose the wrong order.", "r²SCAN's large moments on Mn made several metals' volumes over 5% too large in our tests."], "structure": {"cell": {"a": 2.739, "c": 3.613}, "sites": [["Mn", "1a", 0, 0, 0], ["Ir", "1d", 0.5, 0.5, 0.5]], "relaxed_in": "r²SCAN", "starting_structure": "a measured one from the Crystallography Open Database"}, "values": {"formation_energy_with_its_atom_put_in_its_element_eV": 3.39, "the_same_with_no_atom_moved_eV": 3.47, "element_as": "antiferromagnetic δ-Mn (space group Im-3m, lower in r²SCAN than its usual form)", "change_of_net_moment_muB": 4.3}, "ground_state": {"method": "r²SCAN", "program": "dft", "energy_above_hull_meV_per_atom": 0, "magnetic_order": "antiferromagnetic"}, "notes_on_the_results": {"notes": ["Relaxing moves the nearest atoms: 8 Ir by under 0.01 Å on average; 4 Mn by 0.07 Å inwards on average.", "A learned potential (PET-OMat) gave DFT its first guess, and found no other low minimum by pushing the atoms around this vacancy."]}, "run_times": {"this_property": ["The learned potential PET-OMat, relaxations of a supercell with a vacancy (63 atoms, 1 defect position): 24 s on 16 vCPUs (AMD EPYC).", "r²SCAN relaxation in a fixed cell, 2 runs (16 k-points, spin-polarised, 3 steps): 2.8 min (64 atoms) and 12 min (63 atoms) on 16 vCPUs.", "r²SCAN single point, 2 runs (4 atoms, spin-polarised): 4 s (256 k-points) and 24 s (3,072 k-points) on 4 vCPUs (Intel Xeon).", "r²SCAN single point, 2 runs (63 atoms, spin-polarised): 3.9 min (16 k-points) and 14 min (192 k-points) on 16 vCPUs (Intel Xeon).", "Together these used 8.8 vCPU-hours.", "Its runs, timed or not, include those on the perfect crystal, but not any shared ones behind its element's energy."]}}